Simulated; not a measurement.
{"formula": "SrY2O4", "space_group": "Pnma", "property": "point defect", "of": {"defect": "Y on Sr's site"}, "method": {"name": "HSE06 supercell at one k-point, with the atoms relaxed from where r²SCAN left them after a search in PBEsol, and corrected for its size, with r²SCAN's changes of energy in a larger supercell of 168 atoms", "program": "VASP 6.6.1, with our DFT code for the band gap and the permittivities, and pydefect 0.10.1 for the correction", "known_error": "This sort of defect wasn't checked systematically, but donors' levels deeper than 0.1 eV were 0.3 eV from measured ones on average, and anion vacancies' 0.5 eV; those tests had no larger supercell and no relaxation in the hybrid."}, "notes": ["Charges from +1 to −1 were calculated, in a supercell of 84 atoms whose images lie 10.1 Å apart. There, at one mean-value k-point, away from Γ, VASP relaxed 19 defect structures with PBEsol, and then, with r²SCAN, the best at each charge that the defect held. A relaxation stops, often at its first step in the second functional, once it is predicted to gain under 4 meV more in the first or 8 meV in the second, and that gain is counted. One that runs out of steps may have up to 50 meV left. The size correction (after Kumagai and Oba) uses a static permittivity of 17 to 22 by axis.", "Only the nearest neighbours are listed, so longer bonds may be left out.", "The remaining notes are on the crystal's structure and ground state.", "The gap in r²SCAN is typically 20 to 30% too narrow, by our tests."], "caution": "Some of these results are doubtful; see the notes after them.", "values": {"host_band_gap_eV": 5.34, "stable_charges": null, "transition_levels": [{"charges": "+1/0", "above_valence_band_eV": null, "below_conduction_band_eV": null}, {"charges": "0/-1", "above_valence_band_eV": null, "below_conduction_band_eV": null}]}, "structure": {"cell": {"a": 10.072, "b": 3.409, "c": 11.92}, "sites": [["Sr", "4c", 0.2472, 0.25, 0.1496], ["Y", "4c", 0.0769, 0.25, 0.3879], ["Y", "4c", 0.0771, 0.25, 0.8895], ["O", "4c", 0.075, 0.25, 0.5773], ["O", "4c", 0.2886, 0.25, 0.8249], ["O", "4c", 0.3742, 0.25, 0.5199], ["O", "4c", 0.4853, 0.25, 0.2839]], "relaxed_in": "r²SCAN", "starting_structure": "a measured one from the Crystallography Open Database"}, "ground_state": {"method": "r²SCAN", "program": "our DFT code", "energy_above_hull_meV_per_atom": 0, "magnetic_order": "none"}, "notes_on_the_results": {"notes": ["VASP then relaxed the perfect cell and four of the defect's structures in HSE06, on the same lattice. The perfect cell's atoms moved by up to 0.02 Å, which gained 0.03 eV, and the defect's structures were given the same moves beforehand. The valence-band top is the perfect cell's highest level, moved by r²SCAN's step from its k-point to the true top. The gap of 5.34 eV is HSE06's by our DFT code on r²SCAN's structure, plus the 0.03 eV by which relaxing widened it at the cell's k-point.", "With r²SCAN, VASP also relaxed the states that are stable or nearly so in a larger supercell, of 168 atoms whose images lie 14.4 Å apart, and corrected them likewise. That changed their energies by −0.02 eV at +1, −0.03 eV at 0 and 0.00 eV at −1. HSE06 wasn't run in that cell, and its energies at those charges are given the same changes.", "As the Fermi level rises through the gap, the defect's charge seems to go from +1 to 0, then −1. (+1/0) isn't settled: at a charge of 0, the study in r²SCAN, with self-interaction taken out, traps its electron, and the hybrid binds it less than that study does, and by under 0.6 eV if at all, starting from a structure from that study. Whatever that state's energy, the charges +1 and −1 cross 5.19 eV above the valence-band top and 0.15 eV below the conduction-band bottom, so the donor level is at least that deep. (0/−1) isn't settled: at a charge of 0, the study in r²SCAN, with self-interaction taken out, traps its electron, and the hybrid binds it less than that study does, and by under 0.6 eV if at all, starting from a structure from that study. The charge of −1 may not be stable at all, since the state at a charge of 0 may lie lower.", "Counting from the valence-band top, the study from r²SCAN's energies, in HSE06's gap of 5.31 eV on r²SCAN's structure, has (+1/0) at 4.77 eV. That study's energy at a charge of 0 isn't plain r²SCAN's, whose self-interaction tends to spread a carrier. The trapped electron's energy is taken from its orbital, as calculated in the same structure without that carrier. Not all of that study's levels are settled.", "At a charge of +1, it has 8 O at 2.37 to 2.86 Å, where Sr had 8 O at 2.60 to 2.89 Å. At a charge of −1, it has 5 O at 2.42 to 2.57 Å, where Sr had 8 O at 2.60 to 2.89 Å (of which 3 O are now 3.01 to 3.14 Å away), and lies 0.3 Å off the site.", "The defect's own relaxation in HSE06 gained 0.00 eV at +1 and 0.03 eV at −1. With self-interaction taken out, the study in r²SCAN traps an electron 0.54 eV from the conduction-band bottom, at a charge of 0. Methods can differ by half an eV or more on such a carrier, even on one structure.", "At a charge of −1 the extra electrons spread widely from each of the search's usual starting structures that settled in PBEsol, whose conduction band lies too low. So four distorted starting structures were relaxed again at a k-point where that band lies 0.69 eV higher. The lowest structure that kept those electrons localised was relaxed in r²SCAN at the usual k-point, and kept them there too.", "These further numbers aren't settled. A state at a charge of 0 isn't counted, since a carrier is bound less than in r²SCAN with its self-interaction taken out. If it is counted, then by HSE06's own states, at +1, 0 and −1, (+1/0) lies 0.28 eV below the conduction-band bottom, and (0/−1) lies 0.02 eV below the conduction-band bottom.", "No starting structure put a second electron into the first one's distortion, so a state with two may lie lower than any here, which would deepen its level or add one.", "HSE06 often makes so wide a gap too narrow, by a few tenths of an eV or, in the widest, by over 2 eV, so levels may lie further from one edge or both than is given, and one just inside the true gap may be missed."]}, "run_times": {"this_property": ["Our DFT code, r²SCAN single point (28 atoms, 24 k-points): 5 s on 16 vCPUs (AMD EPYC).", "Our DFT code, HSE06 single point with band energies (28 atoms, 12 k-points, bands at 5 k-points): 2.6 min on 16 vCPUs (AMD EPYC).", "Our DFT code, r²SCAN single point with band energies (28 atoms, 48 k-points, bands at 4 k-points): 25 s on 4 vCPUs (Intel Xeon 6975P-C).", "Our DFT code, r²SCAN DFPT Γ-point phonons, permittivity and Born charges with their ground state (28 atoms, 24 k-points, further k-points of its own for the field's response): 80 s on 16 vCPUs (AMD EPYC).", "pydefect, finite-size charge corrections, 30 runs: 2 to 8 s each on 4 vCPUs, summing to 1.7 min.", "Its runs, timed or not, include those on the perfect crystal, and the semilocal search for the defect's structures."]}}